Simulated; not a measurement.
{"formula": "Cd2SiO4", "space_group": "Fddd", "property": "relaxed structure and ground state", "method": {"name": "optB88-vdW", "program": "VASP 6.6.1", "in_general": "The crystal is relaxed with density functional theory in VASP, a plane-wave PAW code, using optB88-vdW, a nonlocal van der Waals functional, with spin. DFT starts from a learned potential's guess (PET-MAD or PET-OMat) where that lies near the starting structure, and from the starting structure too where the guess goes far. A few collinear magnetic orders are tried wherever a moment survives, and the relaxation keeps the starting symmetry unless such an order lowers it. All this is at 0 K, for perfectly ordered crystals, without zero-point energy, spin–orbit coupling or a Hubbard U. VASP gives the energies, forces and stresses, and our own optimiser moves the atoms and the cell, with the stress corrected for the finite cutoff."}, "values": {"volume_Å3_per_atom": 12.77, "density_g_per_cm3": 5.89, "formation_energy_eV_per_atom": -2.017, "band_gap_eV": 1.57, "least_direct_gap_eV": 1.67, "magnetic_order": "none"}, "structure": {"origin_choice": 2, "cell": {"a": 6.058, "b": 9.885, "c": 11.938}, "sites": [["Cd", "16f", 0.125, 0.4417, 0.125], ["Si", "8a", 0.125, 0.125, 0.125], ["O", "32h", 0.0302, 0.2705, 0.4491]], "relaxed_in": "optB88-vdW", "starting_structure": "a calculated one from the Materials Project", "before_relaxation": {"space_group": "Fddd", "origin_choice": 2, "cell": {"a": 6.018, "b": 9.836, "c": 11.923}, "sites": [["Cd", "16f", 0.125, 0.4408, 0.125], ["Si", "8a", 0.125, 0.125, 0.125], ["O", "32h", 0.0307, 0.2712, 0.4487]]}}, "notes_on_the_results": {"notes": ["Relaxed Cd₂SiO₄: space group Fddd, 14 atoms in the primitive cell, 12.77 Å³ per atom, 5.89 g/cm³", "Neighbours: Cd has 6 O (2 at 2.21, 2 at 2.40 and 2 at 2.46 Å) [distorted CdO₆ trigonal prism]. Si has 4 O at 1.65 Å [SiO₄ tetrahedron, angles 103 to 115°]. O has 1 Si at 1.65 Å and 3 Cd (1 at 2.21, 1 at 2.40 and 1 at 2.46 Å). The shortest Cd–Si distance is 3.13 Å and Cd–Cd 3.30 Å.", "Formation energy: −2.017 eV per atom, from hcp Cd (space group P6_3/mmc), Si (space group Fd-3m) and O₂ molecules.", "Magnetism: no moments survive from a start with parallel spins.", "Band gap (optB88-vdW): 1.57 eV, indirect, from a point near k = (0, 0, 0.67) to Γ. The least direct gap is 1.67 eV, at Γ. Here k is in the reciprocal axes of the conventional cell."]}, "run_times": {"this_calculation": ["VASP, optB88-vdW single point, 2 runs (14 atoms): 53 s (32 k-points, spin-polarised, light settings) and 75 s (5×5×5 k-mesh) on 16 vCPUs (AMD EPYC).", "The learned potential PET-OMat, finite-difference Hessian to precondition DFT's relaxation (14 atoms): 11 s on 4 vCPUs (AMD EPYC).", "VASP, optB88-vdW relaxation (14 atoms, 32 k-points, 3 steps): 1.9 min on 16 vCPUs (AMD EPYC).", "VASP, optB88-vdW single point with band energies (14 atoms, 63 k-points, bands at 101 k-points): 2.7 min on 16 vCPUs (AMD EPYC).", "Together these used 1.8 vCPU-hours."]}}